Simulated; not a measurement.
{"series": "on α-cristobalite SiO₂(101) with 4.9 single silanols per nm²: a precursor of Si binds at O–H and loses nPr as C₃H₈", "what_changes": "the rest of the precursor", "about": "These values are gathered from the members' own records, and the series may have further members that aren't given here. A pair of members is compared in the methods that have both. The methods disagree on it if two put it in opposite orders, each by more than any stated margin, and it's otherwise too close to tell if one is within that margin. Signs are counted likewise. A percentage is null where the mean size is within the margin. Agreement between methods doesn't show that they're right.", "quantities": [{"quantity": "the barrier from the lowest earlier minimum on the surface to the saddle, in eV", "methods_and_checks": ["Plane-wave PAW DFT on slabs in the DFT code, with no zero-point terms. A learned potential proposed the structures, r²SCAN+rVV10 converged them, and any other method is a single point on those. This sort of step missed our check against measurements. Against 4 measured apparent activation energies, of silanes with silica's OH and of water with Al–CH₃, with zero-point terms added, r²SCAN+rVV10 was off by 0.27 eV on average (31% of their mean size), and too low in 2. On the same structures the error was 0.26 eV (30%) in HSE06-D3(BJ), 0.28 eV (33%) in rev-vdW-DF2, 0.48 eV (56%) in RPBE. Of 5 differences over 0.3 eV between those cases, r²SCAN+rVV10 had the right sign in 3, and was off by 0.45 eV (55%) on average. One reference was measured in supercritical CO₂, and one is our slope through two measured rates. No barrier of a metal precursor, or on a nitride, was checked. As a rough test of energies, one molecule's ligand exchanges in r²SCAN+rVV10 released this share of a whole cycle's measured heat, which includes the film's condensation: 72% for Al₂O₃. RPBE has no dispersion term, so can put a state that dispersion binds, as it does a large adsorbed molecule, far too high. The methods' agreement is therefore also counted without it. A value “on a cluster” is a hybrid's on the slab, corrected to the named method on a cluster that is cut from it, and so isn't independent of that hybrid's."], "members": [{"member": "Si(nPr)(OMe)₃", "note": "Its own record lists a doubt.", "r²SCAN+rVV10": 2.04, "CCSD(T) on a cluster": 2.29, "HSE06-D3(BJ)": 2.14, "rev-vdW-DF2": 2.02, "RPBE": 2.06, "ωB97M-V": 2.23}, {"member": "Si(nPr)Cl₃", "r²SCAN+rVV10": 1.93, "CCSD(T) on a cluster": 2.19, "HSE06-D3(BJ)": 1.99, "rev-vdW-DF2": 1.92, "RPBE": 2.25, "ωB97M-V": 2.11}], "agreement": {"margin": 0.03, "all methods but CCSD(T) on a cluster and RPBE": {"on_each_member's_sign": {"agree": 2, "disagree": 0}, "on_each_pair's_order": {"agree": 1, "disagree": 0}}, "all methods": {"on_each_member's_sign": {"agree": 2, "disagree": 0}, "on_each_pair's_order": {"agree": 0, "disagree": 1}}, "HSE06-D3(BJ) against r²SCAN+rVV10": {"on_each_member's_sign": {"agree": 2, "disagree": 0}, "on_each_pair's_order": {"agree": 1, "disagree": 0}, "mean_difference": 0.08, "mean_absolute_difference_as_percent_of_the_mean_size": 4.0, "mean_absolute_difference_in_changes_between_members_as_percent_of_their_mean_size": 36.4}, "rev-vdW-DF2 against r²SCAN+rVV10": {"on_each_member's_sign": {"agree": 2, "disagree": 0}, "on_each_pair's_order": {"agree": 1, "disagree": 0}, "mean_difference": -0.015, "mean_absolute_difference_as_percent_of_the_mean_size": 0.8, "mean_absolute_difference_in_changes_between_members_as_percent_of_their_mean_size": 9.1}, "ωB97M-V against r²SCAN+rVV10": {"on_each_member's_sign": {"agree": 2, "disagree": 0}, "on_each_pair's_order": {"agree": 1, "disagree": 0}, "mean_difference": 0.185, "mean_absolute_difference_as_percent_of_the_mean_size": 9.3, "mean_absolute_difference_in_changes_between_members_as_percent_of_their_mean_size": 9.1}, "CCSD(T) on a cluster against r²SCAN+rVV10": {"on_each_member's_sign": {"agree": 2, "disagree": 0}, "on_each_pair's_order": {"agree": 1, "disagree": 0}, "mean_difference": 0.255, "mean_absolute_difference_as_percent_of_the_mean_size": 12.8, "mean_absolute_difference_in_changes_between_members_as_percent_of_their_mean_size": 9.1}, "RPBE against r²SCAN+rVV10": {"on_each_member's_sign": {"agree": 2, "disagree": 0}, "on_each_pair's_order": {"agree": 0, "disagree": 1}, "mean_difference": 0.17, "mean_absolute_difference_as_percent_of_the_mean_size": 8.6, "mean_absolute_difference_in_changes_between_members_as_percent_of_their_mean_size": 272.7}}}, {"quantity": "the largest rise on the whole way from the reactants to the products, any desorption included, in eV", "methods_and_checks": ["Plane-wave PAW DFT on slabs in the DFT code, with no zero-point terms. A learned potential proposed the structures, r²SCAN+rVV10 converged them, and any other method is a single point on those. This sort of step missed our check against measurements. Against 4 measured apparent activation energies, of silanes with silica's OH and of water with Al–CH₃, with zero-point terms added, r²SCAN+rVV10 was off by 0.27 eV on average (31% of their mean size), and too low in 2. On the same structures the error was 0.26 eV (30%) in HSE06-D3(BJ), 0.28 eV (33%) in rev-vdW-DF2, 0.48 eV (56%) in RPBE. Of 5 differences over 0.3 eV between those cases, r²SCAN+rVV10 had the right sign in 3, and was off by 0.45 eV (55%) on average. One reference was measured in supercritical CO₂, and one is our slope through two measured rates. No barrier of a metal precursor, or on a nitride, was checked. As a rough test of energies, one molecule's ligand exchanges in r²SCAN+rVV10 released this share of a whole cycle's measured heat, which includes the film's condensation: 72% for Al₂O₃. RPBE has no dispersion term, so can put a state that dispersion binds, as it does a large adsorbed molecule, far too high. The methods' agreement is therefore also counted without it. A value “on a cluster” is a hybrid's on the slab, corrected to the named method on a cluster that is cut from it, and so isn't independent of that hybrid's."], "members": [{"member": "Si(nPr)(OMe)₃", "note": "Its own record lists a doubt.", "r²SCAN+rVV10": 2.04, "CCSD(T) on a cluster": 2.29, "HSE06-D3(BJ)": 2.14, "rev-vdW-DF2": 2.02, "RPBE": 2.06, "ωB97M-V": 2.23}, {"member": "Si(nPr)Cl₃", "r²SCAN+rVV10": 1.93, "CCSD(T) on a cluster": 2.19, "HSE06-D3(BJ)": 1.99, "rev-vdW-DF2": 1.92, "RPBE": 2.6, "ωB97M-V": 2.11}], "agreement": {"margin": 0.03, "all methods but CCSD(T) on a cluster and RPBE": {"on_each_member's_sign": {"agree": 2, "disagree": 0}, "on_each_pair's_order": {"agree": 1, "disagree": 0}}, "all methods": {"on_each_member's_sign": {"agree": 2, "disagree": 0}, "on_each_pair's_order": {"agree": 0, "disagree": 1}}, "HSE06-D3(BJ) against r²SCAN+rVV10": {"on_each_member's_sign": {"agree": 2, "disagree": 0}, "on_each_pair's_order": {"agree": 1, "disagree": 0}, "mean_difference": 0.08, "mean_absolute_difference_as_percent_of_the_mean_size": 4.0, "mean_absolute_difference_in_changes_between_members_as_percent_of_their_mean_size": 36.4}, "rev-vdW-DF2 against r²SCAN+rVV10": {"on_each_member's_sign": {"agree": 2, "disagree": 0}, "on_each_pair's_order": {"agree": 1, "disagree": 0}, "mean_difference": -0.015, "mean_absolute_difference_as_percent_of_the_mean_size": 0.8, "mean_absolute_difference_in_changes_between_members_as_percent_of_their_mean_size": 9.1}, "ωB97M-V against r²SCAN+rVV10": {"on_each_member's_sign": {"agree": 2, "disagree": 0}, "on_each_pair's_order": {"agree": 1, "disagree": 0}, "mean_difference": 0.185, "mean_absolute_difference_as_percent_of_the_mean_size": 9.3, "mean_absolute_difference_in_changes_between_members_as_percent_of_their_mean_size": 9.1}, "CCSD(T) on a cluster against r²SCAN+rVV10": {"on_each_member's_sign": {"agree": 2, "disagree": 0}, "on_each_pair's_order": {"agree": 1, "disagree": 0}, "mean_difference": 0.255, "mean_absolute_difference_as_percent_of_the_mean_size": 12.8, "mean_absolute_difference_in_changes_between_members_as_percent_of_their_mean_size": 9.1}, "RPBE against r²SCAN+rVV10": {"on_each_member's_sign": {"agree": 2, "disagree": 0}, "on_each_pair's_order": {"agree": 0, "disagree": 1}, "mean_difference": 0.345, "mean_absolute_difference_as_percent_of_the_mean_size": 17.4, "mean_absolute_difference_in_changes_between_members_as_percent_of_their_mean_size": 590.9}}}, {"quantity": "the saddle's energy from the gas, in eV", "methods_and_checks": ["Plane-wave PAW DFT on slabs in the DFT code, with no zero-point terms. A learned potential proposed the structures, r²SCAN+rVV10 converged them, and any other method is a single point on those. This sort of step missed our check against measurements. Against 4 measured apparent activation energies, of silanes with silica's OH and of water with Al–CH₃, with zero-point terms added, r²SCAN+rVV10 was off by 0.27 eV on average (31% of their mean size), and too low in 2. On the same structures the error was 0.26 eV (30%) in HSE06-D3(BJ), 0.28 eV (33%) in rev-vdW-DF2, 0.48 eV (56%) in RPBE. Of 5 differences over 0.3 eV between those cases, r²SCAN+rVV10 had the right sign in 3, and was off by 0.45 eV (55%) on average. One reference was measured in supercritical CO₂, and one is our slope through two measured rates. No barrier of a metal precursor, or on a nitride, was checked. As a rough test of energies, one molecule's ligand exchanges in r²SCAN+rVV10 released this share of a whole cycle's measured heat, which includes the film's condensation: 72% for Al₂O₃. RPBE has no dispersion term, so can put a state that dispersion binds, as it does a large adsorbed molecule, far too high. The methods' agreement is therefore also counted without it. A value “on a cluster” is a hybrid's on the slab, corrected to the named method on a cluster that is cut from it, and so isn't independent of that hybrid's."], "members": [{"member": "Si(nPr)(OMe)₃", "note": "Its own record lists a doubt.", "r²SCAN+rVV10": 0.89, "CCSD(T) on a cluster": 1.12, "HSE06-D3(BJ)": 0.95, "rev-vdW-DF2": 0.97, "RPBE": 2.06, "ωB97M-V": 1.07}, {"member": "Si(nPr)Cl₃", "r²SCAN+rVV10": 1.34, "CCSD(T) on a cluster": 1.56, "HSE06-D3(BJ)": 1.32, "rev-vdW-DF2": 1.4, "RPBE": 2.6, "ωB97M-V": 1.48}], "agreement": {"margin": 0.03, "all methods but CCSD(T) on a cluster and RPBE": {"on_each_member's_sign": {"agree": 2, "disagree": 0}, "on_each_pair's_order": {"agree": 1, "disagree": 0}}, "all methods": {"on_each_member's_sign": {"agree": 2, "disagree": 0}, "on_each_pair's_order": {"agree": 1, "disagree": 0}}, "HSE06-D3(BJ) against r²SCAN+rVV10": {"on_each_member's_sign": {"agree": 2, "disagree": 0}, "on_each_pair's_order": {"agree": 1, "disagree": 0}, "mean_difference": 0.02, "mean_absolute_difference_as_percent_of_the_mean_size": 3.6, "mean_absolute_difference_in_changes_between_members_as_percent_of_their_mean_size": 17.8}, "rev-vdW-DF2 against r²SCAN+rVV10": {"on_each_member's_sign": {"agree": 2, "disagree": 0}, "on_each_pair's_order": {"agree": 1, "disagree": 0}, "mean_difference": 0.07, "mean_absolute_difference_as_percent_of_the_mean_size": 6.3, "mean_absolute_difference_in_changes_between_members_as_percent_of_their_mean_size": 4.4}, "ωB97M-V against r²SCAN+rVV10": {"on_each_member's_sign": {"agree": 2, "disagree": 0}, "on_each_pair's_order": {"agree": 1, "disagree": 0}, "mean_difference": 0.16, "mean_absolute_difference_as_percent_of_the_mean_size": 14.3, "mean_absolute_difference_in_changes_between_members_as_percent_of_their_mean_size": 8.9}, "CCSD(T) on a cluster against r²SCAN+rVV10": {"on_each_member's_sign": {"agree": 2, "disagree": 0}, "on_each_pair's_order": {"agree": 1, "disagree": 0}, "mean_difference": 0.225, "mean_absolute_difference_as_percent_of_the_mean_size": 20.2, "mean_absolute_difference_in_changes_between_members_as_percent_of_their_mean_size": 2.2}, "RPBE against r²SCAN+rVV10": {"on_each_member's_sign": {"agree": 2, "disagree": 0}, "on_each_pair's_order": {"agree": 1, "disagree": 0}, "mean_difference": 1.21, "mean_absolute_difference_as_percent_of_the_mean_size": 109.0, "mean_absolute_difference_in_changes_between_members_as_percent_of_their_mean_size": 20.0}}}, {"quantity": "the adsorption energy, in eV", "methods_and_checks": ["Plane-wave PAW DFT on slabs in the DFT code, with no zero-point terms. A learned potential proposed the structures, r²SCAN+rVV10 converged them, and any other method is a single point on those. This sort of step missed our check against measurements. Against 4 measured apparent activation energies, of silanes with silica's OH and of water with Al–CH₃, with zero-point terms added, r²SCAN+rVV10 was off by 0.27 eV on average (31% of their mean size), and too low in 2. On the same structures the error was 0.26 eV (30%) in HSE06-D3(BJ), 0.28 eV (33%) in rev-vdW-DF2, 0.48 eV (56%) in RPBE. Of 5 differences over 0.3 eV between those cases, r²SCAN+rVV10 had the right sign in 3, and was off by 0.45 eV (55%) on average. One reference was measured in supercritical CO₂, and one is our slope through two measured rates. No barrier of a metal precursor, or on a nitride, was checked. As a rough test of energies, one molecule's ligand exchanges in r²SCAN+rVV10 released this share of a whole cycle's measured heat, which includes the film's condensation: 72% for Al₂O₃. RPBE has no dispersion term, so can put a state that dispersion binds, as it does a large adsorbed molecule, far too high. The methods' agreement is therefore also counted without it. A value “on a cluster” is a hybrid's on the slab, corrected to the named method on a cluster that is cut from it, and so isn't independent of that hybrid's."], "members": [{"member": "Si(nPr)(OMe)₃", "note": "Its own record lists a doubt.", "r²SCAN+rVV10": -1.16, "CCSD(T) on a cluster": -1.17, "HSE06-D3(BJ)": -1.19, "rev-vdW-DF2": -1.05, "RPBE": 0.01, "ωB97M-V": -1.16}, {"member": "Si(nPr)Cl₃", "r²SCAN+rVV10": -0.59, "CCSD(T) on a cluster": -0.63, "HSE06-D3(BJ)": -0.67, "rev-vdW-DF2": -0.51, "RPBE": 0.35, "ωB97M-V": -0.63}], "agreement": {"margin": 0.03, "all methods but CCSD(T) on a cluster and RPBE": {"on_each_member's_sign": {"agree": 2, "disagree": 0}, "on_each_pair's_order": {"agree": 1, "disagree": 0}}, "all methods": {"on_each_member's_sign": {"agree": 0, "disagree": 1, "too_close_to_tell": 1}, "on_each_pair's_order": {"agree": 1, "disagree": 0}}, "HSE06-D3(BJ) against r²SCAN+rVV10": {"on_each_member's_sign": {"agree": 2, "disagree": 0}, "on_each_pair's_order": {"agree": 1, "disagree": 0}, "mean_difference": -0.055, "mean_absolute_difference_as_percent_of_the_mean_size": 6.3, "mean_absolute_difference_in_changes_between_members_as_percent_of_their_mean_size": 8.8}, "rev-vdW-DF2 against r²SCAN+rVV10": {"on_each_member's_sign": {"agree": 2, "disagree": 0}, "on_each_pair's_order": {"agree": 1, "disagree": 0}, "mean_difference": 0.095, "mean_absolute_difference_as_percent_of_the_mean_size": 10.9, "mean_absolute_difference_in_changes_between_members_as_percent_of_their_mean_size": 5.3}, "ωB97M-V against r²SCAN+rVV10": {"on_each_member's_sign": {"agree": 2, "disagree": 0}, "on_each_pair's_order": {"agree": 1, "disagree": 0}, "mean_difference": -0.02, "mean_absolute_difference_as_percent_of_the_mean_size": 2.3, "mean_absolute_difference_in_changes_between_members_as_percent_of_their_mean_size": 7.0}, "CCSD(T) on a cluster against r²SCAN+rVV10": {"on_each_member's_sign": {"agree": 2, "disagree": 0}, "on_each_pair's_order": {"agree": 1, "disagree": 0}, "mean_difference": -0.025, "mean_absolute_difference_as_percent_of_the_mean_size": 2.9, "mean_absolute_difference_in_changes_between_members_as_percent_of_their_mean_size": 5.3}, "RPBE against r²SCAN+rVV10": {"on_each_member's_sign": {"agree": 0, "disagree": 1, "too_close_to_tell": 1}, "on_each_pair's_order": {"agree": 1, "disagree": 0}, "mean_difference": 1.05, "mean_absolute_difference_as_percent_of_the_mean_size": 120.6, "mean_absolute_difference_in_changes_between_members_as_percent_of_their_mean_size": 40.4}}}, {"quantity": "the reaction energy, in eV", "methods_and_checks": ["Plane-wave PAW DFT on slabs in the DFT code, with no zero-point terms. A learned potential proposed the structures, r²SCAN+rVV10 converged them, and any other method is a single point on those. This sort of step missed our check against measurements. Against 4 measured apparent activation energies, of silanes with silica's OH and of water with Al–CH₃, with zero-point terms added, r²SCAN+rVV10 was off by 0.27 eV on average (31% of their mean size), and too low in 2. On the same structures the error was 0.26 eV (30%) in HSE06-D3(BJ), 0.28 eV (33%) in rev-vdW-DF2, 0.48 eV (56%) in RPBE. Of 5 differences over 0.3 eV between those cases, r²SCAN+rVV10 had the right sign in 3, and was off by 0.45 eV (55%) on average. One reference was measured in supercritical CO₂, and one is our slope through two measured rates. No barrier of a metal precursor, or on a nitride, was checked. As a rough test of energies, one molecule's ligand exchanges in r²SCAN+rVV10 released this share of a whole cycle's measured heat, which includes the film's condensation: 72% for Al₂O₃. RPBE has no dispersion term, so can put a state that dispersion binds, as it does a large adsorbed molecule, far too high. The methods' agreement is therefore also counted without it. A value “on a cluster” is a hybrid's on the slab, corrected to the named method on a cluster that is cut from it, and so isn't independent of that hybrid's."], "members": [{"member": "Si(nPr)(OMe)₃", "note": "Its own record lists a doubt.", "r²SCAN+rVV10": -2.12, "HSE06-D3(BJ)": -2.13, "rev-vdW-DF2": -1.96, "RPBE": -1.38, "ωB97M-V": -2.1}, {"member": "Si(nPr)Cl₃", "note": "In RPBE another of its products lies lower.", "r²SCAN+rVV10": -1.34, "HSE06-D3(BJ)": -1.38, "rev-vdW-DF2": -1.21, "RPBE": -0.87, "ωB97M-V": -1.34}], "agreement": {"margin": 0.03, "all methods but RPBE": {"on_each_member's_sign": {"agree": 2, "disagree": 0}, "on_each_pair's_order": {"agree": 1, "disagree": 0}}, "all methods": {"on_each_member's_sign": {"agree": 2, "disagree": 0}, "on_each_pair's_order": {"agree": 1, "disagree": 0}}, "HSE06-D3(BJ) against r²SCAN+rVV10": {"on_each_member's_sign": {"agree": 2, "disagree": 0}, "on_each_pair's_order": {"agree": 1, "disagree": 0}, "mean_difference": -0.025, "mean_absolute_difference_as_percent_of_the_mean_size": 1.4, "mean_absolute_difference_in_changes_between_members_as_percent_of_their_mean_size": 3.8}, "rev-vdW-DF2 against r²SCAN+rVV10": {"on_each_member's_sign": {"agree": 2, "disagree": 0}, "on_each_pair's_order": {"agree": 1, "disagree": 0}, "mean_difference": 0.145, "mean_absolute_difference_as_percent_of_the_mean_size": 8.4, "mean_absolute_difference_in_changes_between_members_as_percent_of_their_mean_size": 3.8}, "ωB97M-V against r²SCAN+rVV10": {"on_each_member's_sign": {"agree": 2, "disagree": 0}, "on_each_pair's_order": {"agree": 1, "disagree": 0}, "mean_difference": 0.01, "mean_absolute_difference_as_percent_of_the_mean_size": 0.6, "mean_absolute_difference_in_changes_between_members_as_percent_of_their_mean_size": 2.6}, "RPBE against r²SCAN+rVV10": {"on_each_member's_sign": {"agree": 2, "disagree": 0}, "on_each_pair's_order": {"agree": 1, "disagree": 0}, "mean_difference": 0.605, "mean_absolute_difference_as_percent_of_the_mean_size": 35.0, "mean_absolute_difference_in_changes_between_members_as_percent_of_their_mean_size": 34.6}}}]}